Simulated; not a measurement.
{"formula": "Sr3Bi5", "space_group": "Fdd2", "property": "electric field gradients and quadrupole couplings", "method": {"name": "r²SCAN+rVV10", "program": "dft", "known_error": "In our tests on 74 crystals, 83 quadrupole couplings of various elements lay typically 10% from the measured ones, and within 25% four times in five, though small ones can be far off."}, "notes": ["The gradients are for atoms at rest. Vzz is the tensor's principal value of largest size. A coupling is the size of eQVzz/h, for the isotope's tabulated quadrupole moment Q (Stone, IAEA, INDC(NDS)-0833, 2021, and for Bi arXiv:2503.19488). A site's number counts its element's sites in the structure's order. The gradients are calculated with harder PAW data than usual, which can change the gradients at elements other than Bi by about a tenth.", "Spin–orbit coupling is left out, which can move the gradients at and beside Bi. In our tests it moved some heavy elements' by next to nothing, and Bi's in Bi₂Se₃ by over half."], "caution": "Some of these results are doubtful; see the notes after them.", "values": {"sites": {"Sr1": {"Vzz_1e21_V_per_m2": 2.74, "asymmetry": 0.87, "isotope": "87Sr", "quadrupole_coupling_size_MHz": 20.2, "highest_NQR_line_MHz": 3.15}, "Sr2": {"Vzz_1e21_V_per_m2": -2.21, "asymmetry": 0.95, "isotope": "87Sr", "quadrupole_coupling_size_MHz": 16.3, "highest_NQR_line_MHz": 2.51}, "Bi1": {"Vzz_1e21_V_per_m2": -59.4, "asymmetry": 0.98, "isotope": "209Bi", "quadrupole_coupling_size_MHz": 606, "highest_NQR_line_MHz": 92.6}, "Bi2": {"Vzz_1e21_V_per_m2": -82.6, "asymmetry": 0.55, "Vzz_axis": "at 87° to its shortest bond (to Bi)", "isotope": "209Bi", "quadrupole_coupling_size_MHz": 843, "highest_NQR_line_MHz": 137}, "Bi3": {"Vzz_1e21_V_per_m2": -92.6, "asymmetry": 0.62, "Vzz_axis": "at 90° to its shortest bond (to Bi)", "isotope": "209Bi", "quadrupole_coupling_size_MHz": 945, "highest_NQR_line_MHz": 153}}}, "structure": {"cell": {"a": 6.817, "b": 20.488, "c": 16.279}, "sites": [["Sr", "8a", 0, 0, 0], ["Sr", "16b", 0.0225, 0.1692, 0.5122], ["Bi", "8a", 0, 0, 0.465], ["Bi", "16b", 0.0063, 0.165, 0.0901], ["Bi", "16b", 0.0797, 0.1923, 0.9]], "relaxed_in": "r²SCAN+rVV10", "starting_structure": "a calculated one from the Alexandria database"}, "ground_state": {"method": "r²SCAN+rVV10", "program": "dft", "energy_above_hull_meV_per_atom": 41, "magnetic_order": "none"}, "notes_on_the_results": {"notes": ["By Löwdin's projections, Bi1's p orbital along the axis of Vzz holds 1.33 electrons, and the two across it 1.05 each on average; Bi2's p orbital along the axis of Vzz holds 1.44 electrons, and the two across it 1.03 each on average; Bi3's p orbital along the axis of Vzz holds 1.44 electrons, and the two across it 0.98 each on average. These counts move charge from anions to cations, so they compare only between sites with like neighbours, and to about 0.03 electron. In our tests such counts followed large changes of a gradient, but not always those of about 10%.", "At Sr1 and Sr2, a coarser mesh of k-points may change the gradient by up to a quarter, or by 0.04 × 10²¹ V/m² where it is small.", "Where the asymmetry is near 1, Vzz's sign and axis say little."]}, "run_times": {"this_property": ["r²SCAN+rVV10 single point with electric field gradients, 2 runs (16 atoms, 800 eV cutoff): 3.0 min (192 k-points) and 3.6 min (320 k-points) on 16 vCPUs (Intel Xeon).", "r²SCAN+rVV10 single point (16 atoms, 192 k-points): 30 s on 16 vCPUs (AMD EPYC).", "Together these used 1.9 vCPU-hours."]}}